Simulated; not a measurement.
{"formula": "YMgAu6", "space_group": "C2/m", "property": "plasma frequency and Fermi velocity", "method": {"name": "r²SCAN", "program": "The DFT code and BoltzTraP2 26.3.1", "known_error": "In our tests on 28 metals, its plasma frequencies missed the measured ones by 13% in the median and were mostly too high, most of all in the magnets Fe and FeSn, at 1.7 and 2.6 times the measured."}, "notes": ["BoltzTraP2 interpolated the bands from 1018 irreducible k-points. The sums over the Fermi surface are at 300 K, without spin–orbit coupling. The plasma frequency is Drude's, unscreened. All electrons are taken to have one mean free path λ, which isn't calculated. Correlations that make electrons heavier are left out."], "values": {"plasma_frequency_eV": 5.88, "rms_fermi_velocity_1e5_m_per_s": 8.74, "resistivity_times_mean_free_path_1e-16_ohm_m2": 12.9, "lowest_plasma_frequency_eV": 5.37, "highest_plasma_frequency_eV": 6.19, "resistivity_times_mean_free_path_along_best_axis_1e-16_ohm_m2": 11.6, "resistivity_times_mean_free_path_along_worst_axis_1e-16_ohm_m2": 15.1}, "structure": {"cell": {"a": 9.163, "b": 4.29, "c": 8.556, "beta": 117.6}, "sites": [["Y", "2a", 0, 0, 0], ["Mg", "2c", 0, 0, 0.5], ["Au", "4i", 0.2459, 0, 0.8601], ["Au", "4i", 0.2497, 0, 0.384], ["Au", "4i", 0.4945, 0, 0.2539]], "relaxed_in": "r²SCAN", "starting_structure": "a calculated one from the Alexandria database"}, "ground_state": {"method": "r²SCAN", "program": "dft", "energy_above_hull_meV_per_atom": 38, "magnetic_order": "none"}, "notes_on_the_results": {"notes": ["The plasma frequency is 6.19 eV at 3° from a, 6.04 along b and 5.37 at 3° from the normal to the ab plane, with a root mean square of 5.88. On their own k-mesh, these sums have 0.32 states per eV and atom at the Fermi level.", "The resistivity times λ is 11.6 × 10⁻¹⁶ Ω m² at 3° from a, 12.4 along b and 15.1 at 3° from the normal to the ab plane, with a harmonic mean of 12.9."]}, "run_times": {"this_property": ["r²SCAN single point with band energies, 5 runs (8 atoms, 375 k-points): from 12 s (bands at 148 k-points) to 19 s (bands at 1,018 k-points) on 16 vCPUs (AMD EPYC), summing to 79 s.", "BoltzTraP2, band interpolation and Boltzmann transport, 3 runs (8 atoms, 5 bands): from 11 s (148 irreducible k-points) to 17 s (1,018 irreducible k-points) on 4 vCPUs (AMD EPYC), summing to 43 s.", "Together these used 24 vCPU-minutes."]}}